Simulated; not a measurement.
{"formula": "GdNpRu2", "space_group": "P4/mmm", "property": "plasma frequency and Fermi velocity", "method": {"name": "r²SCAN", "program": "The DFT code and BoltzTraP2 26.3.1", "known_error": "In our tests on 28 metals, its plasma frequencies missed the measured ones by 13% in the median and were mostly too high, most of all in the magnets Fe and FeSn, at 1.7 and 2.6 times the measured."}, "notes": ["BoltzTraP2 interpolated the bands from 243 irreducible k-points. The sums over the Fermi surface are at 300 K, without spin–orbit coupling. The plasma frequency is Drude's, unscreened. All electrons are taken to have one mean free path λ, which isn't calculated. Correlations that make electrons heavier are left out.", "In reality an actinide's 5f bands are much changed by spin–orbit coupling and by correlation, which are left out, so these figures are only a rough guide wherever those bands reach the Fermi level.", "These are the figures of the magnetic order that is given, and can change much with that order.", "The remaining notes are on the crystal's structure and ground state.", "A partly filled 5f shell has several states in r²SCAN, and a calculation can end in one that is up to 0.1 eV per atom above the lowest, with another gap and another ranking of the magnetic orders. In our tests, r²SCAN's volumes for metals with moments on uranium, plutonium or americium ran from 6% too small to 15% too large.", "The ground state's moments on neptunium are the spins alone, without the orbital moments that spin–orbit coupling brings. The real moments on neptunium, and their order, may be quite different, and in many such metals they vanish.", "DFT can miss strong correlation in the 5f bands of neptunium, so the real states at the Fermi level may be quite different.", "r²SCAN can give a metal moments that are too large, or that the real one lacks, and can choose the wrong order."], "caution": "The crystal's structure or ground state is in some doubt; see the notes after the results.", "structure": {"cell": {"a": 3.367, "c": 6.959}, "sites": [["Gd", "1a", 0, 0, 0], ["Np", "1b", 0, 0, 0.5], ["Ru", "2h", 0.5, 0.5, 0.2777]], "relaxed_in": "r²SCAN", "starting_structure": "a calculated one from the Open Quantum Materials Database"}, "values": {"plasma_frequency_eV": 4.75, "rms_fermi_velocity_1e5_m_per_s": 4.55, "resistivity_times_mean_free_path_1e-16_ohm_m2": 11.3, "lowest_plasma_frequency_eV": 4.34, "highest_plasma_frequency_eV": 4.94, "resistivity_times_mean_free_path_along_best_axis_1e-16_ohm_m2": 10.6, "resistivity_times_mean_free_path_along_worst_axis_1e-16_ohm_m2": 13.0, "spin_polarisation_of_current_percent": -25}, "ground_state": {"method": "r²SCAN", "program": "dft", "energy_above_hull_meV_per_atom": 73, "magnetic_order": "ferrimagnetic"}, "notes_on_the_results": {"notes": ["The plasma frequency is 4.94 eV in the ab plane and 4.34 along c, with a root mean square of 4.75.", "The resistivity times λ is 10.6 × 10⁻¹⁶ Ω m² in the ab plane and 13.0 along c, with a harmonic mean of 11.3.", "The mean plasma frequency is 2.91 eV for the majority spin and 3.75 eV for the minority spin, which add in squares. In these sums the two spins have 0.62 and 0.21 states per eV and atom, with root-mean-square velocities of 3.22 and 7.18 × 10⁵ m/s. With one relaxation time, the current's spin polarisation is 25%, in favour of the minority spin.", "The remaining notes are on the crystal's structure and ground state.", "Learned potentials relaxed some other structures of this formula and put them higher, and DFT didn't calculate them, so one may still be lower."]}, "run_times": {"this_property": ["r²SCAN single point with band energies, 3 runs (4 atoms, 2,700 k-points, spin-polarised): from 60 s (bands at 105 k-points) to 95 s (bands at 243 k-points) on 16 vCPUs (Intel Xeon), summing to 3.8 min.", "BoltzTraP2, band interpolation and Boltzmann transport, 2 runs (4 atoms, 11 bands): 22 s (105 irreducible k-points) and 22 s (243 irreducible k-points) on 4 vCPUs (AMD EPYC).", "Together these used 63 vCPU-minutes."]}}